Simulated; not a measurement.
{"formula": "Li2Co3MnO8", "space_group": "C2/m", "property": "refractive index and optical absorption", "method": {"name": "r²SCAN+U by independent particles, moved to HSE06's gap, without excitons, local fields, phonons or spin–orbit coupling", "program": "dft", "known_error": "We have no test on magnets, and in our tests on 54 other crystals with direct gaps over 1.2 eV, it missed the refractive index measured below the gap by 3% on average."}, "notes": ["In a magnet one shift for all transitions is crude, and those within an ion's own shell, which colour many such crystals, are missing.", "The onsets share the error of HSE06's gap. In our tests on 44 magnetic insulators of 3d metals, HSE06 missed the measured gap, mostly an edge of absorption, by 0.7 eV on average, and was usually too wide.", "The remaining notes are on the crystal's structure and ground state.", "In our tests on oxides, the gap in r²SCAN with a U missed measured ones by 0.5 eV on average, and was about as often too wide as too narrow.", "r²SCAN+U can choose the wrong magnetic order, or give one to a crystal that really has none.", "With a U, an order of the d orbitals can distort a crystal far more than it really does."], "structure": {"cell": {"a": 9.783, "b": 5.679, "c": 5.659, "beta": 125.31}, "sites": [["Li", "4i", 0.3712, 0, 0.1184], ["Co", "2a", 0, 0, 0], ["Co", "4f", 0.25, 0.25, 0.5], ["Mn", "2c", 0, 0, 0.5], ["O", "4i", 0.2333, 0, 0.2606], ["O", "4i", 0.2359, 0, 0.7101], ["O", "8j", 0.0108, 0.2231, 0.2587]], "relaxed_in": "r²SCAN+U (U = 2.3 eV on Co and 1.7 eV on Mn)", "starting_structure": "a calculated one from the Materials Project"}, "values": {"refractive_index_at_long_wavelengths": 2.43, "electronic_permittivity": 5.9, "refractive_index_at_589_nm": 2.63, "refractive_index_at_589_nm_by_polarisation": {"along b": 2.5, "at 21° from a": 2.6, "at 56° from c": 2.77}, "birefringence_at_long_wavelengths": 0.154, "birefringence_at_589_nm": 0.262, "abbe_number": null, "onset_of_direct_absorption_at_1_per_μm_eV": 2.62, "onset_above_band_gap_eV": 0.27, "onset_of_direct_absorption_at_10_per_μm_eV": 2.82, "direct_absorption_at_589_nm_per_μm": 0, "efficiency_of_an_ideal_solar_cell_0.5_μm_thick_by_direct_absorption_percent": 9.4}, "ground_state": {"method": "r²SCAN+U", "program": "dft", "energy_above_hull_meV_per_atom": 7, "magnetic_order": "antiferromagnetic"}, "notes_on_the_results": {"notes": ["Every transition is moved up by 1.09 eV, which makes the least direct gap 2.48 eV, as in HSE06. The band gap in HSE06 is 2.36 eV, and without phonons nothing is absorbed between the two.", "The transition across r²SCAN+U's least direct gap is weak: its Kane energy 2|p|²/m is 0.02 eV, as a mean over polarisations. The first transition at that point whose mean Kane energy is 1 eV or more lies 2.78 eV higher.", "Some polarisation reaches 1 per μm at 2.60 eV, and at 2.79 eV all of them do, a spread of 0.19 eV. The first polarisation lies nearly perpendicular to the ab plane and the last along b, 90° apart.", "Up to 9 eV, the mean ε₂, smoothed by 0.1 eV, has a peak of 9.0 at 6.1 eV.", "The mean index rises by 0.2649 from 656 to 486 nm, for an Abbe number of 6.1, which doesn't count, since the crystal absorbs at or near those wavelengths.", "Sunlight (AM1.5G) offers 8.1 mA/cm² above the band gap of 2.36 eV, of which a film 500 nm thick on a mirror, with no reflection at its front, absorbs 5.0 by direct transitions. With only the radiative loss of a perfect absorber with that gap, a film's efficiency would be 9.4%.", "The remaining notes are on the crystal's structure and ground state.", "The crystal's structure is within 0.1 Å of space group R-3m.", "The crystal's relaxation began in space group R-3m with 14 atoms in the primitive cell, and didn't keep that symmetry."]}, "run_times": {"this_property": ["HSE06 single point with band energies (28 atoms, 30 k-points, bands at 5 k-points, spin-polarised): 3.7 min on 16 vCPUs (Intel Xeon).", "r²SCAN+U single point with independent-particle optics (28 atoms, 192 k-points, 225 bands, k·p interpolation between the k-points, spin-polarised): 2.2 min on 16 vCPUs (AMD EPYC).", "r²SCAN+U single point with independent-particle optics (28 atoms, 192 k-points, 1 k-point for the optics, 74 empty bands, spin-polarised): 8.9 min on 16 vCPUs (Intel Xeon).", "Together these used 4.0 vCPU-hours."]}}